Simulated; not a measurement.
{"fragment": "SiClN(CH3)2", "formula": "SiC2H6NCl", "face": "MnP-type RhSi(011)", "about": "Part of a network of reactions for the thermal atomic layer deposition of RhSi on itself. The slab was cut from the crystal at rev-vdW-DF2's lattice (a = 5.570, b = 3.107, c = 6.393 Å), and is 7.0 Å thick, with its lowest 50% of atoms held and Si outermost. In rev-vdW-DF2 it had the lowest surface energy of 38 endings of 9 low-index faces that aren't polar, each in its smallest cell, at chemical potentials midway between those of the film's equilibria with its two neighbouring solids. In rev-vdW-DF2's tests of this slab with Cl, CO and an adatom, a finer k-mesh than the energies' moved an energy of adsorption by up to 0.02 eV (1.2%), and more held layers by 0.05 eV (3.8%), where the percentages are of those energies' mean size. The film is taken to be this form of the crystal, though it may grow in another, or be amorphous.", "method": "Plane-wave PAW DFT. rev-vdW-DF2 made the structures and vibrations, from starts that learned potentials proposed, and r²SCAN+rVV10, optB88-vdW and RPBE are single points on those structures. optB88-vdW is close kin to rev-vdW-DF2, so their agreement shows little, and RPBE has no dispersion, so it binds large fragments too weakly. A star marks what is adsorbed. Each fragment is alone in its cell on a clean face, where a film that grows is crowded and rough. Energies are electronic, with no zero-point energy unless they say so. The slab is Rh48Si48, with its lowest 48 atoms held, in a cell of 1.58 nm² by 25 Å, with a dipole correction. Its k-mesh is 2×2 shifted for structures and 2×2 shifted for energies, which are extrapolated from a Gaussian smearing of 0.2 eV. Each energy had a search for lower electronic states. rev-vdW-DF2's also tested for a magnet, and the other methods have spin only where it found one. Free molecules and solids were relaxed in rev-vdW-DF2 too, in cells and meshes of their own, and each method has one cutoff for them and the slab. Atoms count as bonded within 1.22 times the sum of their covalent radii plus 0.1 Å, and hollows of different stacking aren't told apart. Wavenumbers are with the slab held still, so by the reduced mass the stretch of a bond to one of its atoms is too low, by up to about half where that atom is much the lighter.", "search": "The learned potential PET-MAD relaxed 112 starts, which were made by docking it at random sites. It then tried 96 changes to the lowest. Another learned potential relaxed 144 more starts. DFT relaxed 3 of the proposed structures.", "known_errors": ["Against 9 binding energies of H, O and small molecules on Ru, Rh and Ir, derived from measurements, the mean absolute error was 0.33 eV (29% of the mean size) in rev-vdW-DF2, 0.49 (43%) in r²SCAN+rVV10, 0.33 (29%) in optB88-vdW and 0.29 (25%) in RPBE. In rev-vdW-DF2, all of them were too strong. RPBE's error is mostly that of NH₃ and two alkanes, which it binds too weakly or not at all. In rev-vdW-DF2, 7 differences between them of over 0.2 eV (0.61 on average) were 25% off, and 100% had the right sign. So rev-vdW-DF2 missed our pass mark (0.2 eV and 25%, with differences under 50% off and 85% right in sign). Trends between faces are barely tested. No measured case had a halogen, a precursor or a large ligand, or was on Mo or a compound.", "A random 75 early fragments were searched again, about three times as hard and from another seed. In rev-vdW-DF2 that found a state over 0.1 eV lower (3% of a mean formation energy) in 6 of them, by at most 0.8 eV. The larger ones among them had had about 50 to 65 starts on PET-MAD, where later ones have 112."], "first_starts_that_became_something_else_on_PET-MAD": {"SiN(CH3)2* + Cl*": 5}, "formation_energy_eV": {"reaction": "2 CH4(g) + NH3(g) + SiH4(g) + HCl(g) → SiClN(CH3)2* + 5 H2(g)", "rev-vdW-DF2": -1.41, "r²SCAN+rVV10": -1.33, "optB88-vdW": -1.42, "RPBE": 0.36, "range": "1.78 eV, 158% of their mean size (0.09 eV without RPBE)", "signs": "differ, but only by RPBE's"}, "in_rev-vdW-DF2": {"bonded": "N to 1 Si; Si to 2 Rh and 1 Si", "bonds_to_the_slab_Å": {"N5–Si(s)": [1.97], "Si10–Rh(s)": [2.32, 2.34], "Si10–Si(s)": [2.82]}, "own_bonds_Å": {"C1–N5": 1.49, "N5–C6": 1.49, "N5–Si10": 1.92, "Si10–Cl11": 2.1}, "bader_charge_e": 0.17, "bader_charges_e": {"C1": 0.27, "N5": -1.49, "C6": 0.28, "Si10": 1.67, "Cl11": -0.74}, "work_function_eV": {"clean": 4.84, "with_it": 4.33}, "d_band_centre_of_the_bonded_atoms_when_clean_eV": -2.06, "largest_move_of_a_slab_atom_Å": 0.21, "wavenumbers_cm-1": "55 81 91 130 192 196 227 235 251 275 320 369 460 506 535 870 999 1073 1096 1145 1203 1381 1408 1421 1426 1442 1445 2919 2937 2997 3003 3011 3028", "poses_and_their_eV_above_it_on_the_structures_mesh": [["N to 1 Si; Si to 2 Rh and 1 Si", 0.0], ["N to 1 Si; Si to 2 Rh and 1 Si", 0.18], ["N to 1 Si; Si to 1 Rh and 2 Si", 0.41]], "structure_Å": "C1 0.00 0.00 2.53; H2 0.45 -0.73 1.84; H3 0.56 0.00 3.48; H4 -1.05 -0.28 2.72; N5 0.05 1.36 1.92; C6 -0.57 2.33 2.86; H7 -1.63 2.05 3.00; H8 -0.05 2.33 3.82; H9 -0.54 3.35 2.43; Si10 1.78 1.87 1.26; Cl11 2.57 2.87 2.92; Si(s) -0.79 1.56 0.15; Rh(s) 1.16 2.80 -0.77; Rh(s) 3.13 0.83 -0.34"}, "run_times": ["a search for a fragment's poses with the learned potential PET-MAD (107 atoms): 684 s on 16 vCPUs (AMD EPYC).", "relaxations with a learned potential, and not DFT (107 atoms): 25 s on one shared H100.", "rev-vdW-DF2 relaxation of a slab, 4 runs (96 to 107 atoms): 34 to 525 s each on 16 vCPUs (AMD EPYC, Intel Xeon).", "rev-vdW-DF2 single point on a slab, with a search for lower electronic states, 3 runs (96 to 107 atoms): 30 to 308 s each on 16 vCPUs (AMD EPYC).", "r²SCAN+rVV10 single point on a slab, with a search for lower electronic states, 2 runs (96 to 107 atoms): 138 to 559 s each on 16 vCPUs (AMD EPYC, Intel Xeon).", "optB88-vdW single point on a slab, with a search for lower electronic states, 2 runs (96 to 107 atoms): 26 to 155 s each on 16 vCPUs (AMD EPYC, Intel Xeon).", "RPBE single point on a slab, with a search for lower electronic states, 2 runs (96 to 107 atoms): 19 to 26 s each on 16 vCPUs (AMD EPYC).", "rev-vdW-DF2 force constants of an adsorbate by finite differences in the DFT code, 2 runs (107 atoms): 2,760 to 2,817 s each on 16 vCPUs (Intel Xeon)."]}